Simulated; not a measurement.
{"property": "adsorption energy", "adsorbate": "NEt3", "adsorbate_name": "triethylamine", "adsorbate_formula": "C6H15N", "surface": "amorphous SiO₂ with 4.1 OH per nm²", "series": ["Adsorption of NEt3 on the metals, nitrides and oxides that meet in selective deposition, changing the surface", "Adsorption of NEt3 on amorphous SiO₂, changing how the surface is ended"], "definition": "The energy of the slab with one adsorbate, less those of the relaxed clean slab and the free adsorbate, so that a negative one means binding. It has no zero-point, thermal or spin–orbit term.", "method": "Plane-wave PAW DFT, with a dipole correction and Gaussian smearing of 0.01 eV, extrapolated to none. r²SCAN+rVV10 relaxed the slabs at a cutoff of 570 eV with the Γ point. rev-vdW-DF2, RPBE-D3, HSE06-D3 and ωB97M-V are self-consistent single points on those structures, at 510 eV (570 for ωB97M-V). D3 is the dftd3 library's, with zero damping for RPBE and Becke–Johnson damping for HSE06. The free adsorbate is in a box, at Γ, relaxed from a conformer that the learned potential OrbMol chose. The DFT code's cutoffs are the middle of a smooth edge, and its single points have its search for lower electronic states. The slab's runs have no spin, and that with the adsorbate was tested for a magnetic state.", "slab": "The slab was cut from a glass that the learned potential PET-MAD-S 1.6 quenched from the melt, and that r²SCAN+rVV10 relaxed to zero stress. Its lower part is held, and the cut bonds there are capped with H or OH. That potential chose which silanols to condense, and annealed the top, and r²SCAN+rVV10 then chose among several forms. Its cell has 60 O, 29 Si and 12 H, and one adsorbate on one side, which is 0.69 per nm².", "search": "The learned potential PET-MAD with D3 and another learned potential proposed poses from 240 starts and 48 further moves. DFT took a few steps in 14 trials, and went on to relax 9. The search was for the whole molecule, and didn't look for its reactions, whose products may lie much lower. Starts were put in contact, so a barrier may lie between the gas and a structure here.", "known_errors": "Against 14 measured energies of small molecules on hydroxylated silica, r²SCAN+rVV10 failed our check. It missed them by 0.51 eV on average (95% of their mean), mostly binding too strongly, and changes between like cases by 0.30 eV (326%). The other methods' errors in the energies were 83% in rev-vdW-DF2, 78% in RPBE-D3, 101% in HSE06-D3 and 93% in ωB97M-V. All but one of those cases set a powder against the best site of a small patch of glass, which has deep hollows and strained Si. They leave out additions across a Si–O bond, by a rule made after the first results. On quartz, the one crystal, r²SCAN+rVV10's error was 5%. In 76 adsorptions of molecules on silicon and, less often, its oxide and nitride, mostly weak ones, the mean differences from our values corrected to CCSD(T) were 8% (0.05 eV) for r²SCAN+rVV10, 10% for rev-vdW-DF2, 12% for ωB97M-V, 15% for RPBE-D3 and 17% for HSE06-D3. In 70 random cases, two searches that were at least as thorough as this one differed by over 0.05 eV in five (by up to 1.2 eV, or about 50%), and in a sixth only one of them found a minimum with the molecule whole. So a lower structure is missed in a few per cent or more. In 25 cases, 1.3 to 2 times the area moved the energy by 0.02 eV on average (1%), and 0.19 at most. In 27 cases on nine crystalline faces, a slab half as thick again moved it by 0.01 eV on average (1%) and 0.08 at most, but on rutile TiO₂(110) the thickness moved it by up to 0.3 eV (12%). ", "notes": ["This is one patch of 1.5 nm² of one glass, whose sites differ from each other and from other patches'. It has strained small rings, and hollows about 5 Å deep.", "The energies here count from a higher, metastable form."], "adsorption_energy_eV": {"r²SCAN+rVV10": -1.03, "rev-vdW-DF2": -0.97, "RPBE-D3": -1.03, "HSE06-D3": -1.03, "ωB97M-V": -0.98}, "agreement": "The 5 functionals agree on the sign. They span 0.06 eV, or 6% of r²SCAN+rVV10's value.", "lower_product_from_another_start": {"about": "So in r²SCAN+rVV10 the whole adsorbate is at best metastable. The barrier to this wasn't calculated and may be high, and other products may lie lower.", "binding": "It has become C6H16N (with H from the slab, with no bond to the surface). Within the slab 1 O–H bond opened.", "energy_from_the_same_zero_eV": {"r²SCAN+rVV10": -1.52, "rev-vdW-DF2": -1.5, "RPBE-D3": -1.54, "HSE06-D3": -1.52, "ωB97M-V": -1.5}}, "log10_of_the_desorption_rate_per_s": {"about": "Only an estimate, which takes the binding energy for the barrier. Its prefactor of 1e16 per second is assumed, and could be off by two or three powers of ten. Each 0.1 eV of error in the energy is about another, and r²SCAN+rVV10 mostly binds too strongly, so the true rate is probably higher, and may lie outside the range. A reaction may come first.", "150 °C": {"r²SCAN+rVV10": 4, "range_over_the_functionals": [4, 4]}, "300 °C": {"r²SCAN+rVV10": 7, "range_over_the_functionals": [7, 7]}}, "in_r²SCAN+rVV10": {"geometry": {"about": "A bond here is a distance within 0.4 Å of the sum of two covalent radii, or 0.3 Å with H.", "binding": "No atom of it is within bonding distance of the surface. It accepts 1 hydrogen bond.", "hydrogen_bonds_ang": [{"surface O–H···N": 1.54}], "height_of_its_lowest_C_over_the_outermost_O_ang": 0.94, "its_most_changed_bonds_free_and_adsorbed_ang": {"C–N": [[1.461, 1.478], [1.462, 1.474], [1.461, 1.471]], "C–H": [[1.106, 1.092], [1.106, 1.099], [1.107, 1.1], [1.091, 1.093]]}, "largest_move_in_the_slab_but_for_H_ang": {"O": 0.08}, "shortest_distance_to_its_periodic_images_ang": 6.26}, "parts_of_the_energy_eV": {"straining_the_slab": 0.23, "straining_the_adsorbate": 0.04, "between_its_periodic_images_without_the_slab": 0.0, "joining_the_two_in_those_shapes": -1.3}, "rVV10's_term_within_the_whole_eV": -0.34, "bader_charges_e": {"net_on_the_adsorbate's_atoms": 0.12, "at_its_closest_bonds_before_and_after": {"surface H (which had bonds to 1 O)": [0.61, 0.62], "adsorbate N (which had bonds to 3 C)": [-1.02, -1.05]}}, "dipole_of_the_free_adsorbate_debye": 0.47, "shift_of_the_vacuum_level_on_adsorption_eV": -0.47, "structure": {"about": "In Å, from the slab's nearest atom, with z along the outward normal.", "cell_ang": [[12.048, 0.0, 0.0], [-0.184, 12.041, 0.0], [0.0, 0.0, 32.0]], "adsorbate": ["C -1.12 1.17 2.28", "C -1.44 -0.27 1.93", "N -0.37 -0.94 1.17", "C 0.84 -1.14 1.97", "C 1.98 -1.74 1.16", "C -0.86 -2.17 0.51", "C -1.17 -3.35 1.43", "H -0.32 1.26 3.02", "H -2.01 1.65 2.70", "H -0.83 1.72 1.39", "H -1.67 -0.84 2.85", "H -2.34 -0.30 1.31", "H 0.63 -1.76 2.85", "H 1.15 -0.16 2.34", "H 1.79 -2.78 0.88", "H 2.90 -1.72 1.74", "H 2.15 -1.16 0.25", "H -0.12 -2.48 -0.23", "H -1.76 -1.89 -0.03", "H -1.60 -4.16 0.84", "H -1.90 -3.08 2.20", "H -0.27 -3.73 1.92"], "nearest_atoms_of_the_slab": ["H 0.00 0.00 0.00", "H -2.83 -1.91 -2.20", "O 0.22 0.61 -0.82", "O -3.69 -2.04 -1.77", "O 1.38 -4.58 -1.19", "O -1.12 -5.13 -1.84", "O -0.48 -1.09 -2.76", "O 3.50 -2.83 -1.73", "O -3.70 -4.88 -1.23", "O -2.27 0.65 -1.82", "H -3.80 -3.95 -1.50", "Si -0.69 0.42 -2.12", "Si -2.59 -5.84 -1.87", "Si 2.39 -3.87 -2.25", "O 1.43 -3.00 -3.23", "O -3.68 2.47 -0.43", "H -1.59 -7.38 -0.69", "O -2.50 -7.18 -0.96", "Si 0.37 -5.72 -1.78", "H -3.47 3.42 -0.54", "Si 0.59 -1.74 -3.80", "H 0.76 4.32 -0.85", "Si -3.62 1.57 -1.74", "O 0.28 -7.02 -0.79", "Si 4.59 -2.04 -2.66"]}}, "orbital_levels_from_the_vacuum_eV": {"about": "A thin slab's edges differ from a thick crystal's, and may be those of either face. An empty level within 1.2 eV of the vacuum is left out.", "r²SCAN+rVV10": {"clean_slab_over_the_whole_zone": {"highest_filled": -8.15, "lowest_empty": -1.94}, "free_adsorbate": {"highest_filled": -5.05}, "with_the_adsorbate_on_the_mesh": {"highest_filled": -5.94, "lowest_empty": -1.47, "shares_of_those_on_the_adsorbate": [0.78, 0.03]}}, "HSE06": {"clean_slab_over_the_whole_zone": {"highest_filled": -9.09, "lowest_empty": -1.75}, "free_adsorbate": {"highest_filled": -5.77}, "with_the_adsorbate_on_the_mesh": {"highest_filled": -6.64, "lowest_empty": -1.27, "shares_of_those_on_the_adsorbate": [0.79, 0.05]}}}, "runs_below": "They are those on the slab with its adsorbate, and any that ran out of memory. The references' had like inputs, and are left out with their warnings. The first steps were stopped after six on purpose, which the DFT code can call a failure.", "run_times": ["relaxations with a learned potential, and not DFT (123 atoms): 31 s on one shared H100.", "search for poses with the learned potential PET-MAD-S 1.6.0 and D3 (123 atoms): 1,601 s on 16 vCPUs (AMD EPYC).", "r²SCAN+rVV10 first steps from several poses in the DFT code, 4 runs (123 atoms): 198 to 479 s each on 8 vCPUs (AMD EPYC).", "r²SCAN+rVV10 relaxation, 9 runs (123 atoms): 210 to 495 s each on 8 vCPUs (AMD EPYC).", "r²SCAN+rVV10 single point, 2 runs (123 atoms): 117 to 180 s each on 8 vCPUs (AMD EPYC).", "rev-vdW-DF2 and RPBE single points, 2 runs (123 atoms): 45 to 54 s each on 8 vCPUs (AMD EPYC).", "HSE06 single point, 2 runs (123 atoms): 12 to 20 s each on one H200.", "ωB97M-V single point, 2 runs (123 atoms): 18 to 21 s each on one H200."]}